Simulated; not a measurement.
{"formula": "BaRhAg2In4", "space_group": "R-3m", "property": "optical response and colour of a metal", "method": {"name": "r²SCAN", "program": "dft", "known_error": "In our tests on 21 metals, its reflectance near 633 nm missed the measured one by 4 percentage points in the median, but by 19 to 28 in copper, TiN and AuAl₂, and in an earlier test by 38 in VN."}, "notes": ["The spectrum is that of independent particles, without local fields or spin–orbit coupling. The free electrons' damping isn't calculated, but taken as 0.1 eV. The transitions between bands are smeared by 0.1 eV, and their lifetimes, which would smooth peaks and dips, are left out.", "A reflectance is a flat surface's at normal incidence, and the colour is that of its mirror reflection in daylight. They and ε are means over polarisations. The film is free-standing and has that mean ε, and the sunlight is AM1.5G. The sphere is far smaller than the wavelength, and a value for a range is a mean over photon energy. The dip is the lowest clear local minimum from 390 to 750 nm, and its place is only rough.", "r²SCAN puts the filled d bands of Ag too high, so any transitions from them begin too low, in a true metal by some tenths of an eV.", "The lowest plasmon is taken as the first energy at which ε₁ rises through zero with an ε₂ under 2, or under 5 if that zero is sharp. The strongest peak of energy loss can lie far higher. Over 8 eV ε₁ often grazes zero, so the plasmon can be many eV wide, and another zero could have counted. Its energy hasn't been tested against measurement."], "values": {"unscreened_plasma_energy_of_free_electrons_eV": 4.69, "least_unscreened_plasma_energy_over_polarisations_eV": 1.58, "polarisation_of_plasmon_and_onset": "across c", "lowest_plasmon_eV": 10.56, "interband_onset_eV": null, "reflectance_percent": {"450 nm": 46, "550 nm": 47, "633 nm": 55, "650 nm": 57}, "permittivity_at_633_nm": {"ε1": -3.1, "ε2": 13}, "dip_in_reflectance": {"wavelength_nm": 480, "reflectance_percent": 44}, "interband_ε2": {"0.5 eV": 41, "0.75 eV": 42, "1 eV": 25, "1.25 eV": 17, "1.5 eV": 18, "2 eV": 12, "3 eV": 12, "5 eV": 5.9}, "plasmonic_quality_−ε1/ε2_at_633_nm": 0.25, "colour_CIELAB": {"L*": 75, "a*": 5, "b*": 4, "C*": 6}, "sunlight_absorbed_by_an_opaque_piece_percent": 41, "daylight_through_a_10_nm_film_percent": 36, "width_of_hyperbolic_range_eV": 0.38, "absorption_of_a_small_sphere_in_water_um2_per_um3": {"400 to 700 nm": 20, "700 to 1350 nm": 5.7}, "mean_interband_ε2_from_800_to_2500_nm": 28}, "structure": {"cell": {"a": 4.648, "c": 31.235}, "sites": [["Ba", "3a", 0, 0, 0], ["Rh", "3b", 0, 0, 0.5], ["Ag", "6c", 0, 0, 0.2325], ["In", "6c", 0, 0, 0.1378], ["In", "6c", 0, 0, 0.4088]], "relaxed_in": "r²SCAN", "starting_structure": "a calculated one from the Alexandria database"}, "ground_state": {"method": "r²SCAN", "program": "dft", "energy_above_hull_meV_per_atom": 96, "magnetic_order": "none"}, "notes_on_the_results": {"notes": ["The free electrons' plasma energy is 4.69 eV (5.6 across c and 1.6 along c). The plasmon is given for light polarised across c, where the crystal conducts best. That polarisation's ε₁ first rises through zero at 2.57 eV, but with an ε₂ of 11 that is too damped to count as a plasmon. The lowest zero that is sharp, or has little loss, is the plasmon at 10.56 eV.", "Up to 8 eV, the mean ε₂ of the transitions between bands has a local peak of 40 at 0.7 eV. For light polarised across c, the ε₂ of the transitions between bands is already over 1 at 0.3 eV, the lowest energy that is looked at, so no onset is given. A clear window, in which it stays under 1 just above the plasmon, is looked for only where the plasmon lies under 5 eV.", "At 633 nm, by axis, ε is −6.9 + 11i across c and 4.3 + 16i along c. Depending on the polarisation, it reflects 60% across c and 46% along c, a contrast of 14 points.", "The absorption of a small sphere of it in water has no strong, clear peak between 0.5 and 5 eV, but rises to 92 μm² per μm³ by 5 eV. The sphere's plasmon needs ε₁ near −3.5 and a small ε₂.", "From 0.31 eV to 0.69 eV the crystal is hyperbolic: ε₁ is negative for one polarisation and positive for another, and in both larger in size than ε₂. The loss matters least at 0.36 eV, where ε is −179 + 111i across c and 25 + 15i along c. Its lower end is set by the positive ε₁, and just beyond it ε is 16 + 17i along c. Its upper end is set by the positive ε₁, and just beyond it ε is 35 + 37i along c."]}, "run_times": {"this_property": ["r²SCAN single point with independent-particle optics (8 atoms, 392 k-points, 126 bands, k·p interpolation between the k-points): 2.2 min on 4 vCPUs (Intel Xeon)."]}}